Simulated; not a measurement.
{"formula": "AgAl3As2Te2", "space_group": "P-4m2", "property": "point defect", "of": {"defect": "interstitial H"}, "method": {"name": "HSE06 supercell at one k-point, with the atoms held where r²SCAN+rVV10 left them after a search in PBEsol, and corrected for its size", "program": "VASP 6.6.1, with our DFT code for the band gap and the permittivities, and pydefect 0.10.1 for the correction", "known_error": "Hydrogen's levels were 0.09 eV from measured ones on average in eight semiconductors."}, "notes": ["Charges from +1 to −1 were calculated, in a supercell of 64 atoms whose images lie 11.7 Å apart. There, at one mean-value k-point, away from Γ, VASP relaxed twelve defect structures with PBEsol, and then, with r²SCAN+rVV10, the best at each charge that the defect held. A relaxation stops, often at its first step in the second functional, once it is predicted to gain under 4 meV more in the first or 8 meV in the second, and that gain is counted. One that runs out of steps may have up to 50 meV left. The size correction (after Kumagai and Oba) uses a static permittivity of 9.8.", "Only its likeliest places were calculated, so a lower one may have been missed. Only the nearest neighbours are listed, so longer bonds may be left out.", "The remaining notes are on the crystal's structure and ground state.", "r²SCAN+rVV10 puts Cu's and Ag's filled d levels too high, so such a compound's gap is typically 0.6 to 1.1 eV too narrow, and can close."], "values": {"host_band_gap_eV": 1.53, "stable_charges": [1, -1], "further_charges_may_be_stable": true, "transition_levels": [{"charges": "+1/-1", "above_valence_band_eV": 0.37, "below_conduction_band_eV": 1.16}]}, "structure": {"cell": {"a": 4.123, "c": 12.369}, "sites": [["Ag", "1a", 0, 0, 0], ["Al", "1d", 0, 0, 0.5], ["Al", "2f", 0.5, 0.5, 0.2775], ["As", "2g", 0, 0.5, 0.3886], ["Te", "2g", 0, 0.5, 0.8522]], "relaxed_in": "r²SCAN+rVV10", "starting_structure": "a calculated one, made by putting other elements into a structure from the Materials Project or the Crystallography Open Database and relaxing it with the learned potential PET-OMat"}, "ground_state": {"method": "r²SCAN+rVV10", "program": "our DFT code", "energy_above_hull_meV_per_atom": 32, "magnetic_order": "none"}, "notes_on_the_results": {"notes": ["VASP then ran HSE06 on three of the defect's structures and on the perfect cell, with the atoms held. Those are the states that were stable in r²SCAN or might become so, and the hybrid hasn't tested any other charge. The valence-band top is the perfect cell's highest level, moved by r²SCAN's step from its k-point to the true top, and the gap of 1.5 eV is HSE06's by our DFT code. These values leave out spin–orbit coupling, which narrows the ground state's gap by 0.03 eV.", "As the Fermi level rises through the gap, the defect's charge goes from +1 to −1. (+1/−1) lies 0.37 eV above the valence-band top and 1.16 eV below the conduction-band bottom. It takes more than one electron at once, but there the charge 0 lies 0.04 eV higher, so near that a negative U isn't shown.", "Counting from the valence-band top, the study from r²SCAN+rVV10's energies, in the same gap, has (+1/−1) at 0.31 eV.", "At a charge of +1, it has 1 Te at 1.75 Å and 1 Ag at 2.09 Å, and one Ag atom has moved 0.7 Å away from it. At a charge of −1, it has 2 Al at 1.81 to 1.84 Å."]}, "run_times": {"this_property": ["Our DFT code, r²SCAN single point, 2 runs (8 atoms): 10 s (50 k-points) and 10 s (243 k-points) on 4 vCPUs.", "Our DFT code, r²SCAN single point with band energies, 2 runs (8 atoms, 50 k-points): 9 s (bands at 10 k-points) and 12 s (bands at 42 k-points) on 4 vCPUs (AMD EPYC).", "Our DFT code, HSE06 single point with band energies (8 atoms, 147 k-points, bands at 3 k-points): 1.8 min on 16 vCPUs (AMD EPYC).", "Our DFT code, r²SCAN single point with band energies (8 atoms, 147 k-points, bands at 4 k-points): 8 s on 4 vCPUs (AMD EPYC).", "Our DFT code, r²SCAN DFPT Γ-point phonons, permittivity and Born charges with their ground state (8 atoms, 128 k-points, 432-point k-mesh for the density and further k-points of its own for the field's response): 54 s on 16 vCPUs (AMD EPYC).", "pydefect, finite-size charge corrections, 18 runs: 2 to 3 s each on 4 vCPUs (AMD EPYC), summing to 44 s.", "Its runs, timed or not, include those on the perfect crystal, and the semilocal search for the defect's structures."]}}